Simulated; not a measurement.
{"formula": "Fe3Co2Ga3", "space_group": "R3m", "property": "electric field gradients and quadrupole couplings", "method": {"name": "r²SCAN", "program": "dft", "known_error": "In our tests on 74 crystals, none a known magnet or with a U, 83 quadrupole couplings lay typically 10% from the measured ones, but small ones can be far off, and in four salts with nearly degenerate d orbitals Fe's Mössbauer splittings were mostly 1.6 to 3 times too large."}, "notes": ["The gradients are for atoms at rest. Vzz is the tensor's principal value of largest size. A coupling is the size of eQVzz/h, for the isotope's tabulated quadrupole moment Q (Stone, IAEA, INDC(NDS)-0833, 2021). A site's number counts its element's sites in the structure's order.", "The gradients are those of the magnetic state, whose order, uneven filling of the orbitals or slight distortion can give a site a gradient or an asymmetry that the structure's symmetry forbids. Where it makes a site's atoms differ, the largest is given. An NQR line leaves out the hyperfine field of that order, which would split it.", "The remaining notes are on the crystal's structure and ground state.", "r²SCAN puts the magnetic metals Cr, Fe and Co too low in energy beside many of their compounds, so one that has been made can seem unstable, most of all where that element is among its competing phases.", "r²SCAN can give a metal moments that are too large, or that the real one lacks, and can choose the wrong order."], "values": {"sites": {"Fe1": {"Vzz_1e21_V_per_m2": -5.68, "asymmetry": 0.0}, "Fe2": {"Vzz_1e21_V_per_m2": -0.09, "asymmetry": 0.0}, "Fe3": {"Vzz_1e21_V_per_m2": 5.54, "asymmetry": 0.0}, "Co1": {"Vzz_1e21_V_per_m2": -0.8, "asymmetry": 0.0, "isotope": "59Co", "quadrupole_coupling_size_MHz": 8.17, "highest_NQR_line_MHz": 1.75}, "Co2": {"Vzz_1e21_V_per_m2": 1.16, "asymmetry": 0.0, "isotope": "59Co", "quadrupole_coupling_size_MHz": 11.8, "highest_NQR_line_MHz": 2.53}, "Ga1": {"Vzz_1e21_V_per_m2": 0.83, "asymmetry": 0.0, "Vzz_axis": "along c (along its bonds to Co and Fe)", "isotope": "69Ga", "quadrupole_coupling_size_MHz": 3.44, "highest_NQR_line_MHz": 1.72}, "Ga2": {"Vzz_1e21_V_per_m2": 0.29, "asymmetry": 0.0, "Vzz_axis": "along c (along its bonds to Co and Fe)", "isotope": "69Ga", "quadrupole_coupling_size_MHz": 1.18, "highest_NQR_line_MHz": 0.592}, "Ga3": {"Vzz_1e21_V_per_m2": 1.08, "asymmetry": 0.0, "Vzz_axis": "along c (along its bonds to Co and Fe)", "isotope": "69Ga", "quadrupole_coupling_size_MHz": 4.48, "highest_NQR_line_MHz": 2.24}}}, "structure": {"cell": {"a": 4.09, "c": 20.059}, "sites": [["Fe", "3a", 0, 0, 0], ["Fe", "3a", 0, 0, 0.1249], ["Fe", "3a", 0, 0, 0.5022], ["Co", "3a", 0, 0, 0.2528], ["Co", "3a", 0, 0, 0.7484], ["Ga", "3a", 0, 0, 0.3797], ["Ga", "3a", 0, 0, 0.6262], ["Ga", "3a", 0, 0, 0.8717]], "relaxed_in": "r²SCAN", "starting_structure": "a calculated one from the Alexandria database"}, "ground_state": {"method": "r²SCAN", "program": "dft", "energy_above_hull_meV_per_atom": 120, "magnetic_order": "ferromagnetic"}, "notes_on_the_results": {"notes": ["By Löwdin's projections, Ga1's p orbital along the axis of Vzz holds 0.91 electrons, and the two across it 0.93 each on average; Ga2's p orbital along the axis of Vzz holds 0.84 electrons, and the two across it 0.86 each on average; Ga3's p orbital along the axis of Vzz holds 0.89 electrons, and the two across it 0.92 each on average. These counts move charge from anions to cations, so they compare only between sites with like neighbours, and to about 0.03 electron. In our tests an imbalance of under 0.2 electron followed the gradient poorly.", "At Fe1, Fe2, Fe3, Co1 and Co2, a coarser mesh of k-points may change the gradient by up to a quarter, or by 0.04 × 10²¹ V/m² where it is small."]}, "run_times": {"this_property": ["r²SCAN single point with electric field gradients, 2 runs (8 atoms, spin-polarised): 93 s (2,048 k-points) and 2.4 min (4,000 k-points) on 16 vCPUs (AMD EPYC).", "r²SCAN single point (8 atoms, 864 k-points, spin-polarised): 2.5 min on 4 vCPUs (AMD EPYC).", "Together these used 72 vCPU-minutes."]}}